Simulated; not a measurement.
{"formula": "BaSrNiIr", "space_group": "R3m", "property": "a calculation that gave no result", "of": {"calculation": "magnetocrystalline anisotropy", "settings": {"functional": "r2SCAN", "self-consistent": false}}, "method": {"name": "magnetocrystalline anisotropy, for the crystal as relaxed in r²SCAN+rVV10", "program": "dft"}, "caution": "The crystal's structure or ground state is in some doubt; see the notes after the results.", "structure": {"cell": {"a": 4.209, "c": 24.632}, "sites": [["Ba", "3a", 0, 0, 0], ["Sr", "3a", 0, 0, 0.1627], ["Ni", "3a", 0, 0, 0.4181], ["Ir", "3a", 0, 0, 0.7503]], "relaxed_in": "r²SCAN+rVV10", "starting_structure": "a calculated one from the Alexandria database"}, "ground_state": {"method": "r²SCAN+rVV10", "program": "dft", "energy_above_hull_meV_per_atom": 15, "magnetic_order": "ferromagnetic", "kind_of_order_is_decided_in_this_method": false}, "notes_on_the_results": {"notes": ["The anisotropy is not settled, since the spins' response to spin–orbit coupling could not be solved.", "The remaining notes are on the crystal's structure and ground state.", "The magnetic order is undecided, since a rougher run with opposed spins, which are slight within the atomic spheres, ended near or below parallel spins and wasn't followed up. DFT often gives a metal weak moments that the real one lacks, so this one's may not be real."]}, "run_times": {"this_calculation": ["r²SCAN single point with force-theorem magnetic anisotropy, stopped by an error (4 atoms, 392 k-points, spin-polarised): 31 s on 16 vCPUs (AMD EPYC)."]}}